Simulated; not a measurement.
{"formula": "MgPdAg", "space_group": "Cm", "property": "Bader charges", "method": {"name": "r²SCAN, with Bader's analysis of the density", "program": "our DFT code", "known_error": "In our tests on over 100 crystals, our DFT code's and VASP's mean charges of an element differed by 0.01 e in the median, and by about 0.3 e at most, in perchlorates, where our DFT code's match a calculation with all the electrons."}, "notes": ["Sites are numbered by element in the order of the structure's list, and are given only where an element's atoms differ by 0.05 e or more.", "A Bader charge is not an oxidation state: in a salt it's usually smaller, and in an alloy it also counts how the atoms share the space.", "Our own script averages the atoms' charges, and gives any maximum of the density on a bond between two like atoms of a non-metal or metalloid to those atoms.", "Electrons between the atoms, as in an electride, count as an atom's unless the density has a maximum there."], "structure": {"cell": {"a": 8.65, "b": 4.118, "c": 5.643, "beta": 103.48}, "sites": [["Mg", "2a", 0, 0, 0], ["Mg", "2a", 0.3163, 0, 0.6504], ["Pd", "2a", 0.329, 0, 0.1426], ["Pd", "2a", 0.6564, 0, 0.8189], ["Ag", "2a", 0.6596, 0, 0.3176], ["Ag", "2a", 0.9878, 0, 0.492]], "relaxed_in": "r²SCAN", "starting_structure": "a calculated one from the Open Quantum Materials Database"}, "values": {"mean_charges_e": {"Mg": 1.57, "Pd": -1.07, "Ag": -0.5}, "charges_of_unlike_sites_e": {"Pd1": -1.01, "Pd2": -1.13, "Ag1": -0.35, "Ag2": -0.65}, "mean_basin_volumes_Å3": {"Mg": 5.8, "Pd": 23.0, "Ag": 20.0}}, "ground_state": {"method": "r²SCAN", "program": "our DFT code", "energy_above_hull_meV_per_atom": 60, "magnetic_order": "none"}, "run_times": {"this_property": ["Our DFT code, r²SCAN single point with Bader charges (6 atoms, 972 k-points): 52 s on 4 vCPUs (AMD EPYC)."]}}